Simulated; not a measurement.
{"formula": "Pd6GaBi", "space_group": "P4/mmm", "property": "electric field gradients and quadrupole couplings", "method": {"name": "r²SCAN", "program": "our DFT code", "known_error": "In our tests on 74 crystals, 83 quadrupole couplings of various elements lay typically 10% from the measured ones, and within 25% four times in five, though small ones can be far off."}, "notes": ["The gradients are for atoms at rest. Vzz is the tensor's principal value of largest size. A coupling is the size of eQVzz/h, for the isotope's tabulated quadrupole moment Q (Stone, IAEA, INDC(NDS)-0833, 2021, and for Bi arXiv:2503.19488). A site's number counts its element's sites in the structure's order. The gradients are calculated with harder PAW data than usual, which can change the gradients at elements other than Bi by about a tenth.", "Spin–orbit coupling is left out, which can move the gradients at and beside Bi. In our tests it moved some heavy elements' by next to nothing, and Bi's in Bi₂Se₃ by over half."], "caution": "Some of these results are doubtful; see the notes after them.", "values": {"sites": {"Pd1": {"Vzz_1e21_V_per_m2": -6.08, "asymmetry": 0.0, "isotope": "105Pd", "quadrupole_coupling_size_MHz": 97.1, "highest_NQR_line_MHz": 29.1}, "Pd2": {"Vzz_1e21_V_per_m2": -10.7, "asymmetry": 0.0, "isotope": "105Pd", "quadrupole_coupling_size_MHz": 171, "highest_NQR_line_MHz": 51.3}, "Pd3": {"Vzz_1e21_V_per_m2": -7.88, "asymmetry": 0.01, "isotope": "105Pd", "quadrupole_coupling_size_MHz": 126, "highest_NQR_line_MHz": 37.7}, "Ga": {"Vzz_1e21_V_per_m2": -0.4, "asymmetry": 0.0, "isotope": "69Ga", "quadrupole_coupling_size_MHz": 1.67, "highest_NQR_line_MHz": 0.833}, "Bi": {"Vzz_1e21_V_per_m2": 6.18, "asymmetry": 0.0, "Vzz_axis": "along c", "isotope": "209Bi", "quadrupole_coupling_size_MHz": 63.0, "highest_NQR_line_MHz": 10.5}}}, "structure": {"cell": {"a": 4.01, "c": 7.911}, "sites": [["Pd", "1a", 0, 0, 0], ["Pd", "1b", 0, 0, 0.5], ["Pd", "4i", 0, 0.5, 0.2343], ["Ga", "1c", 0.5, 0.5, 0], ["Bi", "1d", 0.5, 0.5, 0.5]], "relaxed_in": "r²SCAN", "starting_structure": "a calculated one from the Alexandria database"}, "ground_state": {"method": "r²SCAN", "program": "our DFT code", "energy_above_hull_meV_per_atom": 7, "magnetic_order": "none"}, "notes_on_the_results": {"notes": ["By Löwdin's projections, Bi's p orbital along the axis of Vzz holds 0.96 electrons, and the two across it 0.99 each on average. These counts move charge from anions to cations, so they compare only between sites with like neighbours, and to about 0.03 electron. In our tests an imbalance of under 0.2 electron followed the gradient poorly.", "The gradient at Pd1, Pd2 and Pd3 is what is left of large parts that cancel. In our repeats of gradients over 0.3 × 10²¹ V/m² that passed our other checks, our DFT code's and VASP's sizes differed by over a quarter at 3 of 36 sites of Pd and 12 of 55 of Pt.", "At Pd1, Pd2, Pd3 and Ga, a coarser mesh of k-points may change the gradient by up to a quarter, or by 0.04 × 10²¹ V/m² where it is small."]}, "run_times": {"this_property": ["Our DFT code, r²SCAN single point with electric field gradients (8 atoms, 3,150 k-points, 800 eV cutoff): 43 s on 16 vCPUs (AMD EPYC).", "Our DFT code, r²SCAN single point with electric field gradients (8 atoms, 1,440 k-points, 800 eV cutoff): 72 s on 4 vCPUs (AMD EPYC).", "Our DFT code, r²SCAN single point (8 atoms, 720 k-points): 34 s on 4 vCPUs (Intel Xeon).", "Together these used 19 vCPU-minutes."]}}